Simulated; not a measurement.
{"formula": "SrLaMn2O6", "space_group": "I-42m", "property": "orbital make-up of the electronic states", "method": {"name": "r²SCAN+U (U = 1.7 eV on Mn), with Löwdin's projections of the states", "program": "our DFT code", "known_error": "In our tests on eleven compounds of Cr to Ni, VASP's U, which acts on other orbitals than our DFT code's, gave the d states 1 to 9 points more of the valence edge, in one made the lowest empty state another band's, and moved the d states' centre up by up to 0.4 eV and the anion's p down by up to 0.6 in the five where those were compared, while another choice of orbitals often changes a share by 10 to 60% of itself."}, "notes": ["Our DFT code projects the states on free atoms' orbitals, made orthogonal by Löwdin's method, and our own script averages over energy, so counts and shares are approximate.", "A shell's centre is the mean energy of the middle 80% of its filled states, over all its element's atoms, and its marks are the means around their 10% and 90% points. Its count includes its share of the bonds, so a formally empty shell has one too.", "What a shell has below the lowest energy that is counted, as in the 2s bands of N, O and F, is left out, so its count can be short.", "Energies are from the Fermi level, and states are counted down to −12 eV. A shell may have gaps between its marks, so its centre is a mean and needn't be a level. Weight in a distant band can pull a mark far out, and the centre too.", "The U lowers the filled states of the shell that it acts on and raises the empty ones, so these figures depend on its size.", "Densities of states are of both spins, and are converged to about 5%, except beside narrow peaks and in dips. Those at the Fermi level are averaged over about 0.1 eV, so beside a steep edge they take in its tail.", "The rest of the states lies in shells that aren't named, such as most elements' outer s, or in no orbital, as between the atoms. Most metals' empty p shells aren't projected on, so their neighbours' counts and shares take in part of that weight.", "The empty d shell of Sr is projected on for the shares, and not for the counts.", "The d shells of Sr and La are wide enough to take in part of the neighbours' states, so their weight in the filled states and at the Fermi level can be too high.", "The f shell of La is empty in the free atom, so its count is mixed in from other states, and its weight in the filled states and at the Fermi level depends much on the projection.", "The remaining notes are on the crystal's structure and ground state.", "r²SCAN+U can choose the wrong magnetic order, or give one to a crystal that really has none."], "caution": "The crystal's structure or ground state is in some doubt; see the notes after the results.", "values": {"filled_shells": {"La 5d": {"electrons_per_atom": 1.1, "centre_eV": -3.86, "lower_mark_eV": -6.0, "upper_mark_eV": -2.0}, "La 4f": {"electrons_per_atom": 0.2, "centre_eV": -2.92, "lower_mark_eV": -5.3, "upper_mark_eV": -1.7}, "Mn 3d": {"electrons_per_atom": 4.8, "centre_eV": -4.48, "lower_mark_eV": -6.3, "upper_mark_eV": -1.5}, "O 2p": {"electrons_per_atom": 5.0, "centre_eV": -3.49, "lower_mark_eV": -6.0, "upper_mark_eV": -1.7}}, "states_at_the_fermi_level_per_eV_per_atom": 0.11, "mean_states_per_eV_per_atom_in_ranges_from_the_fermi_level": {"−1.5 to 0 eV": 0.12, "−0.3 to 0 eV": 0.12, "0 to 0.3 eV": 0.096, "0 to 1.5 eV": 0.088}, "shares_at_the_fermi_level_percent": {"Mn 3d": 56, "O 2p": 35, "the rest": 9}, "states_at_the_fermi_level_per_eV_per_atom_of_its_element": {"Sr 4d": 0.003, "La 5d": 0.006, "La 4f": 0.002, "Mn 3d": 0.32, "O 2p": 0.066}}, "structure": {"cell": {"a": 5.431, "c": 7.807}, "sites": [["Sr", "2a", 0, 0, 0], ["La", "2b", 0, 0, 0.5], ["Mn", "4d", 0, 0.5, 0.25], ["O", "4c", 0, 0.5, 0], ["O", "8i", 0.2156, 0.2156, 0.2553]], "relaxed_in": "r²SCAN+U (U = 1.7 eV on Mn)", "starting_structure": "a calculated one from the Alexandria database"}, "ground_state": {"method": "r²SCAN+U", "program": "our DFT code", "energy_above_hull_meV_per_atom": 0, "magnetic_order": "ferromagnetic"}, "notes_on_the_results": {"notes": ["Within 1.5 eV of the Fermi level the density of states, per eV and atom and averaged over about 0.1 eV, is highest (0.91) at the lower end of that range. Within 1.5 eV of the Fermi level it is lowest (0.023) at −1.20 eV.", "The remaining notes are on the crystal's structure and ground state.", "The electrons with a U may settle in several states, and this is the lowest that a search found in this cell.", "The crystal comes out as a metal with its U, which suits insulators: a U favours moments, and an order of charges or orbitals that would open a gap can be missed."]}, "run_times": {"this_property": ["Our DFT code, r²SCAN+U single point with density of states, 2 runs (10 atoms, 9×9×9 k-mesh, 17×17×17 k-mesh for the density of states, spin-polarised): 72 to 85 s each on 16 vCPUs (AMD EPYC).", "Of these, the runs added for the analysis of the shells (methods run: r²SCAN+U) used 19 vCPU-minutes.", "Of these, the runs added for the analysis of the Fermi level (methods run: r²SCAN+U) used 23 vCPU-minutes.", "A calculation may also rest on runs that weren't added for it."]}}